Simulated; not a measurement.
{"formula": "MnMoO4", "space_group": "P2/c", "property": "relaxed structure and ground state", "method": {"name": "PBE", "program": "dft", "in_general": "The crystal is relaxed with density functional theory in a plane-wave PAW code, using PBE, a GGA functional, with spin. DFT starts from a learned potential's guess (PET-MAD or PET-OMat) where that lies near the starting structure, and from the starting structure too where the guess goes far. A few collinear magnetic orders are tried wherever a moment survives, and the relaxation keeps the starting symmetry unless such an order lowers it. All this is at 0 K, for perfectly ordered crystals, without zero-point energy, spin–orbit coupling, a Hubbard U or long-range dispersion forces.", "caveats": ["This is the dense wolframite form. The usual form is in C2/m, and is calculated apart."]}, "values": {"volume_Å3_per_atom": 11.32, "density_g_per_cm3": 5.25, "formation_energy_eV_per_atom": -1.838, "band_gap_eV": 0.79, "least_direct_gap_eV": 0.87, "magnetic_order": "antiferromagnetic", "net_spin_moment_μB_per_formula_unit": 0.0, "largest_atomic_spin_moment_μB": 3.78}, "structure": {"cell": {"a": 4.732, "b": 5.773, "c": 4.973, "beta": 90.65}, "sites": [["Mn", "2e", 0, 0.1799, 0.25], ["Mo", "2f", 0.5, 0.683, 0.25], ["O", "4g", 0.2418, 0.1246, 0.5967], ["O", "4g", 0.282, 0.3917, 0.0602]], "relaxed_in": "PBE", "starting_structure": "a calculated one from the Materials Project", "before_relaxation": {"space_group": "P2/c", "cell": {"a": 4.749, "b": 5.729, "c": 4.951, "beta": 90.59}, "sites": [["Mn", "2e", 0, 0.182, 0.25], ["Mo", "2f", 0.5, 0.6852, 0.25], ["O", "4g", 0.2451, 0.1232, 0.6006], ["O", "4g", 0.2846, 0.3942, 0.0577]]}}, "notes_on_the_results": {"notes": ["Relaxed MnMoO₄: space group P2/c, 12 atoms in the primitive cell, 11.32 Å³ per atom, 5.25 g/cm³", "Neighbours: Mn has 6 O (2 at 2.05, 2 at 2.08 and 2 at 2.24 Å) [MnO₆ octahedron, angles 76 to 107°]. Mo has 6 O (2 at 1.81, 2 at 1.91 and 2 at 2.18 Å) [MoO₆ octahedron, uneven bonds, angles 75 to 104°]. O1 has 1 Mo at 1.81 Å and 2 Mn at 2.08 and 2.24 Å. O2 has 2 Mo at 1.91 and 2.18 Å and 1 Mn at 2.05 Å. The shortest Mn–Mn distance is 3.24 Å, Mo–Mo 3.26 Å and Mn–Mo 3.50 Å.", "Formation energy: −1.838 eV per atom, from α-Mn (space group I-43m, taken as ferrimagnetic, unlike the real metal), bcc Mo (space group Im-3m) and O₂ molecules.", "Magnetism: antiferromagnetic, with no net moment. Spins are parallel out to 4.45 Å, and opposed in all of the Mn–Mn pairs at 4.73 Å and in none at 4.97 Å. The spins form alternating (100) layers, 4.7 Å apart. The moments within atomic spheres, whose radii are about 0.4 of each atom's shortest bond and so grow with it, are Mn ±3.78 μB.", "This is the lowest state found from 14 collinear starts. On the structure relaxed from parallel spins, rougher runs with fewer k-points give the states these energies in meV per Mn, by the share of Mn–Mn pairs that are opposed: this order (none at 3.27 Å, none at 4.43 Å, all at 4.76 Å, all at 5.75 Å and half at 5.80 Å), −61; half at 3.27 Å, half at 4.43 Å, half at 4.76 Å, all at 5.75 Å and half at 5.80 Å, −57; half at 3.27 Å, half at 4.43 Å, half at 4.76 Å, all at 5.75 Å and none at 5.80 Å, −50; none at 3.27 Å, all at 4.43 Å, all at 4.76 Å, all at 5.75 Å and all at 5.80 Å, −49; all at 3.27 Å, all at 4.43 Å, none at 4.76 Å, all at 5.75 Å and half at 5.80 Å, −41; parallel, 0. With each relaxed and with the full k-points, this state lies 65 meV per Mn below parallel spins. The list leaves out further states, from −49 up.", "Band gap (PBE): 0.79 eV, indirect. The least direct gap is 0.87 eV. That is in the zone of the magnetic cell, which is twice as large as the crystal's primitive cell and folds its bands."]}, "run_times": {"this_calculation": ["PBE single point, 16 runs (spin-polarised): from 8 s (12 atoms, 96 k-points, light settings) to 21 s (12 atoms, 300 k-points) on 4 vCPUs (Intel Xeon), summing to 3.3 min.", "PBE single point, 7 runs (spin-polarised): from 4 s (24 atoms, 48 k-points, light settings) to 13 s (48 atoms, 30 k-points, light settings) on 16 vCPUs (AMD EPYC), summing to 53 s.", "PBE relaxation, 2 runs (spin-polarised, 7 steps): 8 s (12 atoms, 150 k-points) and 18 s (24 atoms, 72 k-points) on 16 vCPUs.", "PBE single point with band energies, 3 runs (24 atoms, 144 k-points, spin-polarised): from 12 s (bands at 27 k-points) to 57 s (bands at 164 k-points) on 16 vCPUs, summing to 91 s.", "Together these used 59 vCPU-minutes."]}}